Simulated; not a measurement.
{"formula": "Mg2Ti3O8", "space_group": "P6_3mc", "property": "dielectric response", "method": {"name": "r²SCAN perturbation theory, at 0 K", "program": "dft", "known_error": "In our tests against measurements, in r²SCAN, electronic permittivities under 5, in transition metals' compounds, were typically 10% off (4 crystals)."}, "notes": ["The indices and the reflectance, at normal incidence, hold well below the gap and above the vibrations, and the polarisability is by Clausius and Mossotti's relation. A single permittivity is a mean over directions, and the single index and the reflectance follow from the mean electronic permittivity. The principal indices are listed lowest first, and the birefringence is their spread.", "Tensors have x along a and y in the plane of a and b, and a Born tensor is that of the atom at its site's listed position, with a row for each direction of the field. An element's sites are numbered in the structure's order.", "The listed frequencies are harmonic, at Γ and transverse, with each degenerate set given once, and a negative one is imaginary. Stability away from Γ wasn't calculated.", "The remaining notes are on the crystal's structure and ground state.", "In a wide-gap oxide of Ti, V, Nb, Ta, Mo or W, the gap in r²SCAN is typically 0 to 15% below the measured edge of absorption, by our tests."], "caution": "The crystal's structure or ground state is in some doubt; see the notes after the results.", "values": {"static_permittivity": null, "electronic_permittivity": 4.59, "ionic_permittivity": null, "refractive_index": 2.14, "principal_refractive_indices": [1.822, 2.284, 2.284], "birefringence": 0.462, "reflectance_below_the_gap": 0.132, "electronic_polarisability_Å3_per_formula_unit": 18.4, "static_permittivity_tensor": null, "electronic_permittivity_tensor": [[5.22, 0, 0], [0, 5.22, 0], [0, 0, 3.32]], "born_charges_e": [{"site": "Mg1", "mean": 2.21, "tensor": [[2.13, 0, 0], [0, 2.13, 0], [0, 0, 2.37]]}, {"site": "Mg2", "mean": 2.38, "tensor": [[2.09, 0, 0], [0, 2.09, 0], [0, 0, 2.94]]}, {"site": "Ti", "mean": 4.99, "tensor": [[6.71, -0.9, -1.19], [-0.9, 5.67, 0.69], [-0.45, 0.26, 2.61]]}, {"site": "O1", "mean": -2.34, "tensor": [[-2.94, 0, 0], [0, -2.94, 0], [0, 0, -1.13]]}, {"site": "O2", "mean": -2.61, "tensor": [[-2.96, 0, 0], [0, -2.96, 0], [0, 0, -1.91]]}, {"site": "O3", "mean": -2.41, "tensor": [[-2.4, -0.82, -0.55], [-0.82, -3.34, 0.32], [-0.51, 0.3, -1.49]]}, {"site": "O4", "mean": -2.46, "tensor": [[-2.3, -0.79, 0.26], [-0.79, -3.21, -0.15], [0.33, -0.19, -1.87]]}], "infrared_active_frequencies_cm-1": [96, 171, 250, 250, 292, 316, 336, 345, 391, 416, 459, 474, 493, 541, 556, 561, 599, 601, 644, 671, 702], "permittivity_that_each_adds": null, "other_optical_frequencies_cm-1": [-84, -83, 87, 107, 161, 189, 222, 259, 285, 302, 309, 319, 353, 357, 367, 393, 405, 427, 462, 501, 504, 555, 559, 596, 601, 609, 674, 699, 734], "highest_polar_longitudinal_frequency_cm-1": 767}, "structure": {"cell": {"a": 5.915, "c": 9.341}, "sites": [["Mg", "2b", "1/3", "2/3", 0], ["Mg", "2b", "1/3", "2/3", 0.3931], ["Ti", "6c", 0.1628, 0.8372, 0.6726], ["O", "2a", 0, 0, 0.0649], ["O", "2b", "1/3", "2/3", 0.7856], ["O", "6c", 0.1634, 0.8366, 0.2713], ["O", "6c", 0.4811, 0.5189, 0.5503]], "relaxed_in": "r²SCAN", "starting_structure": "a calculated one from the Materials Project"}, "ground_state": {"method": "r²SCAN", "program": "dft", "energy_above_hull_meV_per_atom": 48, "magnetic_order": "none"}, "notes_on_the_results": {"notes": ["The static permittivity is too unsure to count as a result. A vibration at Γ is imaginary, at 84i cm⁻¹, so in r²SCAN the crystal would distort, unless zero-point motion or heat holds it. The ions' response holds only at a minimum. Moving the atoms along the vibration at 84i cm⁻¹ would lower the space group to P31c. As calculated, the static permittivity would be 82.8 in the plane of a and b and 8.32 along c, with a mean of 58.0.", "The lowest optical vibration's kinetic energy is 98% Ti, and the highest one's 81% O and 16% Ti.", "The remaining notes are on the crystal's structure and ground state.", "Learned potentials relaxed some other structures of this formula and put them higher, and DFT didn't calculate them, so one may still be lower."]}, "run_times": {"this_property": ["r²SCAN DFPT Γ-point phonons, permittivity and Born charges with their ground state (26 atoms, 48 k-points, further k-points of its own for the field's response): 72 s on 16 vCPUs (AMD EPYC)."]}}